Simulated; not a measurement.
{"formula": "C11H13ClN2O2", "space_group": "P2_1", "property": "point defect", "of": {"defect": "C vacancy", "site": ["C", "2a", 0.2721, 0.7167, 0.7703]}, "method": {"name": "r²SCAN+rVV10 supercell at one k-point, searched from several starting structures in PBEsol, corrected for its size, and set against HSE06's band edges", "program": "VASP 6.6.1, with our DFT code for the band edges and the permittivity, and pydefect 0.10.1 for the correction"}, "notes": ["Only the nearest neighbours are listed, so longer bonds may be left out.", "The remaining notes are on the crystal's structure and ground state.", "In a crystal of molecules, the gap in r²SCAN+rVV10 was typically 35 to 45% narrower than by G₀W₀ in our tests."], "caution": "Some of these results are doubtful; see the notes after them.", "structure": {"cell": {"a": 7.394, "b": 5.247, "c": 14.329, "beta": 99.12}, "sites": [["C", "2a", 0.0016, 0, 0.3384], ["C", "2a", 0.0213, 0.7832, 0.3986], ["C", "2a", 0.1562, 0.1463, 0.3293], ["C", "2a", 0.188, 0.5172, 0.7023], ["C", "2a", 0.1899, 0.7095, 0.4492], ["C", "2a", 0.2738, 0.3148, 0.6666], ["C", "2a", 0.2721, 0.7167, 0.7703], ["C", "2a", 0.3089, 0.6305, 0.8737], ["C", "2a", 0.3237, 0.0728, 0.3791], ["C", "2a", 0.3408, 0.8577, 0.4383], ["C", "2a", 0.4406, 0.4081, 0.89], ["H", "2a", 0.0415, 0.7051, 0.8927], ["H", "2a", 0.079, 0.3917, 0.8775], ["H", "2a", 0.1545, 0.532, 0.9799], ["H", "2a", 0.1463, 0.312, 0.2837], ["H", "2a", 0.1787, 0.0233, 0.5677], ["H", "2a", 0.1825, 0.8834, 0.7663], ["H", "2a", 0.2031, 0.5415, 0.4938], ["H", "2a", 0.323, 0.8082, 0.1365], ["H", "2a", 0.3692, 0.7897, 0.917], ["H", "2a", 0.4035, 0.7816, 0.7535], ["H", "2a", 0.4163, 0.2605, 0.6793], ["H", "2a", 0.4451, 0.1823, 0.372], ["H", "2a", 0.4746, 0.8054, 0.4758], ["O", "2a", 0.4092, 0.2148, 0.9313], ["O", "2a", 0.4101, 0.9544, 0.1467], ["N", "2a", 0.1361, 0.5588, 0.9072], ["N", "2a", 0.1487, 0.1752, 0.6062], ["Cl", "2a", 0.111, 0.5607, 0.1247]], "relaxed_in": "r²SCAN+rVV10", "starting_structure": "a measured one from the Crystallography Open Database"}, "values": {"stable_charges": null, "transition_levels": null, "formation_energy_with_fermi_level_at_valence_band_top_eV": null, "formation_energy_with_fermi_level_in_mid_gap_eV": null}, "ground_state": {"method": "r²SCAN+rVV10", "program": "our DFT code", "energy_above_hull_meV_per_atom": 155, "magnetic_order": "none"}, "notes_on_the_results": {"notes": ["Charges from +2 to −2 were calculated, in a supercell of 116 atoms whose images lie 9.1 Å apart. There, at one mean-value k-point, away from Γ, VASP relaxed 18 defect structures with PBEsol, and then, with r²SCAN+rVV10, the best at each charge that the defect held. A relaxation stops, often at its first step in the second functional, once it is predicted to gain under 4 meV more in the first or 8 meV in the second, and that gain is counted. One that runs out of steps may have up to 50 meV left. The size correction (after Kumagai and Oba) uses a static permittivity of 3.5 to 4.1 by axis. Of two sites it is on the one that is lowest at a charge of 0, by 0.48 eV in PBEsol. Its other charges were started only there, and on another site its levels may differ. Of the eleven sites that C has, only three were calculated.", "The band edges are HSE06's, by our DFT code, 4.2 eV apart. Aligned by the mean electrostatic potential, HSE06's valence-band top lies 0.34 eV below r²SCAN+rVV10's, and its conduction-band bottom 0.36 eV above r²SCAN+rVV10's, whose gap is 3.47 eV with the supercell's settings. Unless it is said below, a deep level stays put while those edges move, so its depth changes by that edge's shift.", "The defect's levels aren't settled, since at a charge of 0 a run didn't finish or didn't settle.", "The study goes on without counting those runs of the defect, so none of the numbers below is settled. As the Fermi level rises through the gap, the defect's charge goes from 0 to −2. (0/−2) lies 4.02 eV above the valence-band top and 0.15 eV below the conduction-band bottom. It takes more than one electron at once (negative U), and there the charge −1 lies 1.39 eV higher.", "At a charge of 0, one H atom nearby moves 1.3 Å, into the empty site, and then has 1 C at 1.09 Å, while one other H atom moves 1.2 Å, and 4 atoms have between them formed 2 C–H bonds of 1.08 Å. At a charge of −2, one H atom nearby moves 3.3 Å, into the empty site, and then has 1 C at 1.08 Å, while one other H atom moves 2.1 Å, and 4 atoms have between them formed 1 H–H bond of 0.75 Å and 1 C–H bond of 1.08 Å.", "Formation energy, not settled: 0.28 eV with the Fermi level in mid-gap (0.28 eV at the valence-band top and −0.02 eV at the conduction-band bottom), with a chemical potential, counted from the element at 0 K, of 0.00 eV for C, in equilibrium with elemental C, solid CH₄ from the Materials Project, solid H₂O from the Materials Project and solid NH₃·H₂O. By these energies the crystal can't form from Cl₂, H₂, N₂ and O₂ at 1000 K and 1 bar (−1.20 eV for Cl, −0.71 eV for H, −1.03 eV for N and −1.10 eV for O), so, of the growths that its competing phases allow, the one that needs the least of those gases is taken, whether or not it is the best. Where the energy is below zero, the defect would form until it had moved the Fermi level. These energies put the crystal 155 meV per atom above its competing phases of other formulas, so it is taken as level with them, which narrows the chemical potentials' range or fixes them.", "At a charge of 0 at least one starting structure didn't settle, or rearranged the whole cell, and is left out. It didn't settle on every site, so a lower one may have been missed. That near the conduction-band bottom, and at so high a charge, (0/−2) may not lie in the gap at all, given the error of the correction for the cell's size. (0/−2) lies inside r²SCAN+rVV10's own conduction band, and is in the gap only if it really stays put while that edge moves to HSE06's."], "on_the_method": {"known_error": "This sort of defect wasn't checked systematically, but donors' levels deeper than 0.1 eV were 0.4 eV from measured ones on average, and anion vacancies' 0.6 eV; formation energies were 0.5 eV off for Schottky and Frenkel pairs, nearly all in halides, and a like calculation of neutral oxygen vacancies was 0.8 eV off."}}, "run_times": {"this_property": ["Our DFT code, r²SCAN single point, 2 runs (58 atoms): 9 s (18 k-points) and 27 s (80 k-points) on 16 vCPUs (Intel Xeon).", "Our DFT code, r²SCAN single point with band energies, 4 runs (58 atoms): from 13 s (18 k-points, bands at 12 k-points) to 22 s (18 k-points, bands at 55 k-points) on 16 vCPUs, summing to 71 s.", "Our DFT code, HSE06 single point with band energies (58 atoms, 12 k-points, bands at 3 k-points): 3.3 min on 16 vCPUs (Intel Xeon).", "Our DFT code, r²SCAN DFPT Γ-point phonons, permittivity and Born charges with their ground state (58 atoms, 18 k-points, further k-points of its own for the field's response): 6.6 min on 16 vCPUs (Intel Xeon).", "pydefect, finite-size charge corrections, 17 runs: 2 to 3 s each on 4 vCPUs, summing to 46 s.", "Its runs, timed or not, include those on the perfect crystal, and any on an element, but not those behind its hull of competing phases."]}}